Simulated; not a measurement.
{"material": "amorphous Si₀.₇Tm₀.₃O₁.₈₅ on GaN", "family": "amorphous insulators on GaN and silicon carbide", "design": {"channel": "GaN", "host": "Si", "guest": "Tm", "share": 0.3, "nitrogen": 0}, "what": "band alignment of amorphous Si₀.₇Tm₀.₃O₁.₈₅ on GaN(0001)", "method": "The line-up is the mean of 10 stacks in r²SCAN, and the insulator's edges are the median of 6 vibrating cells in dielectric-dependent PBE0. All were quenched with the learned potential PET-MAD. The channel's edges are HSE06's, with spin–orbit coupling. The code is our DFT code, but for the channel's lattice and spin–orbit shift and the permittivity, which are VASP's. The interfaces are abrupt, with no interlayer. A stack has a gap if r²SCAN gives it over 0.3 eV at its one k-point. The others are averaged in, and the barriers are unsound if they are the majority. The optical permittivity is from r²SCAN in VASP.", "check_against_measurements": {"summary": "Barriers for holes were compared with 18 photoemission values from three groups, mostly of simple oxides on GaN. A change of insulator within one group's values was 0.63 eV off, against 1.03 eV for predicting no change, but among the metal oxides alone it was hardly better than predicting no change. Barriers for electrons failed the same check (1.6 eV off, no better than no change), and oxynitrides, the interface's own dipole and the other properties are unchecked.", "properties": {"barrier for holes": {"bar": "missed, with an error in a change of 0.63 eV, where 0.5 was allowed and predicting no change gives 1.03", "least_change_taken_as_resolved": "0.65 eV"}}, "failed": {"barrier for electrons": "an error in a change of 1.63 eV, against a bar of 0.50 and 1.60 for predicting no change"}}, "known_limit": "Against 12 measured cases on GaN and SiC, ten of this method's conduction edges were within about 0.8 eV, as often high as low. MgO's was about 3 eV too low, and that of an oxide of Al and Ti 1.5 eV too high. So a change in the barrier for electrons between insulators was no better than predicting none. Where our DFT code holds a lanthanide's 4f shell in the core, it uses pslibrary's PAW files with an added f projector. That projector was set by agreement with VASP, so a repeat in VASP isn't wholly independent.", "caveats": ["The learned potential treated Tm as Lu. DFT has Tm with its 4f shell in the core, so the edges leave out any 4f levels.", "By our own rule, a cell is partly crystallised if its cations' strongest Bragg peak is over half a perfect crystal's. Glassy ones have 0.15 to 0.4 of it, and some lie between.", "The hybrid's gaps of these glasses can miss those of real films by about 2 eV either way. Silica's is 9.9 eV against a measured 8.9 (Afanas'ev and Stesmans, 2000), and MgO's barriers on GaN are 2.3 eV for holes and 0.1 for electrons, against a measured 1.2 and 2.8 (Supardan and colleagues, 2019)."], "against_photoemission": "This very pair wasn't compared. In the check's SiO₂ on GaN, the barrier for holes is within 0.1 eV of the median of 2 series of measurements (whose values span 1.2 eV). This design may miss by another amount.", "percent_of_stacks_with_a_gap": 100.0, "channel_gap_ev": 3.154, "values": {"electron_barrier_ev": 3.386, "hole_barrier_ev": 1.577, "insulator_gap_ev": 8.117, "density_g_cm3": 3.991, "optical_permittivity": 2.495}, "standard_errors_of_sampling": {"electron_barrier_ev": 0.158, "hole_barrier_ev": 0.164, "insulator_gap_ev": 0.072, "density_g_cm3": 0.051, "optical_permittivity": 0.027}, "partly_crystallised_but_counted_with_the_rest": {"stacks": "0 of 10", "cells_of_the_glass": "0 of 6"}, "definitions": "The barrier for holes is the channel's valence edge less the insulator's, and that for electrons is the insulator's conduction edge less the channel's. By our own rule, the glass's valence edge passes over one filled level for every 20 anions, which in oxides usually puts it 0.2 to 0.7 eV under the highest, and with nitrogen can put it further. Its conduction edge passes over up to as many empty levels that are spread over fewer than ten atoms.", "run_times": ["r²SCAN and HSE06 on the channel's crystal in our DFT code (4 atoms): 11 s on 16 vCPUs (Intel Xeon).", "melt, quench and vibrations of the glass with PET-MAD, 6 runs (114 atoms): 1,681 to 2,098 s each on 4 vCPUs (AMD EPYC, Intel Xeon).", "r²SCAN relaxation of the glass in our DFT code, 6 runs (114 atoms): 259 to 914 s each on 16 vCPUs (AMD EPYC, Intel Xeon).", "levels of the glass in our DFT code, once with HSE06 and twice with dielectric-dependent PBE0, 6 runs (114 atoms): 216 to 539 s each on 16 vCPUs (AMD EPYC, Intel Xeon).", "melt and quench of the insulator on the channel with PET-MAD, 10 runs (291 atoms): 1,097 to 1,828 s each on 16 vCPUs (AMD EPYC, Intel Xeon).", "r²SCAN relaxation of the stack in our DFT code, 10 runs (381 atoms): 463 to 1,417 s each on 16 vCPUs (AMD EPYC, Intel Xeon)."]}